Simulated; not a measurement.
{"series": "H adatoms on metals' close-packed faces", "what_changes": "the substrate's metal", "about": "These values are gathered from the members' own records, and the series may have further members that aren't given here. A pair of members is compared in the methods that have both. The methods disagree on it if two put it in opposite orders, each by more than any stated margin, and it's otherwise too close to tell if one is within that margin. Signs are counted likewise. A percentage is null where the mean size is within the margin. Agreement between methods doesn't show that they're right.", "quantities": [{"quantity": "barrier for hopping, in the easiest direction, in eV", "methods_and_checks": ["Plane-wave PAW in the DFT code. Sites and paths were searched on a learned potential that was corrected to each member's first method, and were converged in every semilocal one, while any hybrid's values are single points. A barrier for hopping is the highest saddle on the lowest route that was found from the adatom's lowest site to a copy of it, less that site's energy. On flat faces, mostly of metals, r²SCAN+rVV10's barriers have a median error of 26% against 87 measurements, which misses our mark of 20%."], "members": [{"member": "Mg(0001)", "r²SCAN+rVV10": 0.211, "PBEsol": 0.181, "RPBE": 0.157}, {"member": "Al(111)", "r²SCAN+rVV10": 0.147, "PBEsol": 0.16, "RPBE": 0.143}, {"member": "Ti(0001)", "note": "Its own record lists a doubt.", "PBEsol": 0.254, "r²SCAN+rVV10": 0.295, "RPBE": 0.251}, {"member": "Co(0001)", "RPBE": 0.16, "r²SCAN+rVV10": 0.178}, {"member": "fcc Co(111)", "RPBE": 0.158, "r²SCAN+rVV10": 0.181}, {"member": "Ni(111)", "RPBE": 0.138, "r²SCAN+rVV10": 0.152}, {"member": "Cu(111)", "r²SCAN+rVV10": 0.135, "PBEsol": 0.139, "RPBE": 0.124}, {"member": "Zn(0001)", "r²SCAN+rVV10": 0.103, "PBEsol": 0.072, "RPBE": 0.139}, {"member": "Zr(0001)", "note": "Its own record lists a doubt.", "PBEsol": 0.309, "r²SCAN+rVV10": 0.312, "RPBE": 0.275}, {"member": "Ru(0001)", "note": "Its own record lists a doubt.", "r²SCAN+rVV10": 0.146, "PBEsol": 0.154, "RPBE": 0.135}, {"member": "Rh(111)", "note": "Its own record lists a doubt.", "PBEsol": 0.121, "r²SCAN+rVV10": 0.114, "RPBE": 0.103}, {"member": "Pd(111)", "note": "Its own record lists a doubt.", "PBEsol": 0.168, "r²SCAN+rVV10": 0.156, "RPBE": 0.148}, {"member": "Ag(111)", "r²SCAN+rVV10": 0.106, "PBEsol": 0.119, "RPBE": 0.098}, {"member": "Hf(0001)", "note": "Its own record lists a doubt.", "PBEsol": 0.285, "r²SCAN+rVV10": 0.332, "RPBE": 0.274}, {"member": "Re(0001)", "r²SCAN+rVV10": 0.219, "PBEsol": 0.209, "RPBE": 0.183}, {"member": "Os(0001)", "r²SCAN+rVV10": 0.119, "PBEsol": 0.12, "RPBE": 0.102}, {"member": "Ir(111)", "note": "Its own record lists a doubt.", "r²SCAN+rVV10": 0.175, "PBEsol": 0.069, "RPBE": 0.162}, {"member": "Pt(111)", "note": "Its own record lists a doubt.", "r²SCAN+rVV10": 0.089, "PBEsol": 0.079, "RPBE": 0.07}, {"member": "Au(111)", "r²SCAN+rVV10": 0.041, "PBEsol": 0.052, "RPBE": 0.036}], "agreement": {"margin": 0.02, "RPBE against r²SCAN+rVV10": {"on_each_member's_sign": {"agree": 19, "disagree": 0}, "on_each_pair's_order": {"agree": 127, "disagree": 0, "too_close_to_tell": 44}, "mean_difference": -0.0187, "mean_absolute_difference_as_percent_of_the_mean_size": 13.3, "mean_absolute_difference_in_changes_between_members_as_percent_of_their_mean_size": 26.1}, "PBEsol against r²SCAN+rVV10": {"on_each_member's_sign": {"agree": 16, "disagree": 0}, "on_each_pair's_order": {"agree": 89, "disagree": 6, "too_close_to_tell": 25}, "mean_difference": -0.0131, "mean_absolute_difference_as_percent_of_the_mean_size": 12.9, "mean_absolute_difference_in_changes_between_members_as_percent_of_their_mean_size": 34.4}}}, {"quantity": "adsorption energy, in eV", "methods_and_checks": ["Plane-wave PAW in the DFT code. Sites and paths were searched on a learned potential that was corrected to each member's first method, and were converged in every semilocal one, while any hybrid's values are single points. An adsorption energy is from the clean slab and the free atom, and is negative where the atom binds. Against 26 measured adsorption energies of metal atoms, nearly all on metals, r²SCAN+rVV10's median error is 26% (0.53 eV; always guessing the measured median gives 15%), and it binds too strongly in 21. That misses our mark of 10%."], "members": [{"member": "Mg(0001)", "r²SCAN+rVV10": -2.466, "PBEsol": -2.424, "RPBE": -2.251}, {"member": "Al(111)", "r²SCAN+rVV10": -2.144, "PBEsol": -2.212, "RPBE": -2.018}, {"member": "Ti(0001)", "note": "Its own record lists a doubt.", "PBEsol": -3.512, "r²SCAN+rVV10": -3.545, "RPBE": -3.273}, {"member": "Co(0001)", "RPBE": -2.69, "r²SCAN+rVV10": -3.022}, {"member": "fcc Co(111)", "RPBE": -2.703, "r²SCAN+rVV10": -3.057}, {"member": "Ni(111)", "RPBE": -2.701, "r²SCAN+rVV10": -2.96}, {"member": "Cu(111)", "r²SCAN+rVV10": -2.658, "PBEsol": -2.694, "RPBE": -2.351}, {"member": "Zn(0001)", "r²SCAN+rVV10": -1.753, "PBEsol": -1.778, "RPBE": -1.697}, {"member": "Zr(0001)", "note": "Its own record lists a doubt.", "PBEsol": -3.475, "r²SCAN+rVV10": -3.549, "RPBE": -3.236}, {"member": "Ru(0001)", "note": "Its own record lists a doubt.", "r²SCAN+rVV10": -3.055, "PBEsol": -3.14, "RPBE": -2.781}, {"member": "Rh(111)", "note": "Its own record lists a doubt.", "PBEsol": -3.05, "r²SCAN+rVV10": -2.954, "RPBE": -2.67}, {"member": "Pd(111)", "note": "Its own record lists a doubt.", "PBEsol": -3.157, "r²SCAN+rVV10": -3.018, "RPBE": -2.748}, {"member": "Ag(111)", "r²SCAN+rVV10": -2.181, "PBEsol": -2.299, "RPBE": -1.91}, {"member": "Hf(0001)", "note": "Its own record lists a doubt.", "PBEsol": -3.491, "r²SCAN+rVV10": -3.631, "RPBE": -3.265}, {"member": "Re(0001)", "r²SCAN+rVV10": -3.243, "PBEsol": -3.277, "RPBE": -2.933}, {"member": "Os(0001)", "r²SCAN+rVV10": -2.956, "PBEsol": -3.05, "RPBE": -2.695}, {"member": "Ir(111)", "note": "Its own record lists a doubt.", "r²SCAN+rVV10": -2.837, "PBEsol": -2.875, "RPBE": -2.573}, {"member": "Pt(111)", "note": "Its own record lists a doubt.", "r²SCAN+rVV10": -2.919, "PBEsol": -2.992, "RPBE": -2.642}, {"member": "Au(111)", "r²SCAN+rVV10": -2.152, "PBEsol": -2.315, "RPBE": -1.922}], "agreement": {"margin": 0.02, "all methods": {"on_each_member's_sign": {"agree": 19, "disagree": 0}, "on_each_pair's_order": {"agree": 152, "disagree": 4, "too_close_to_tell": 15}}, "RPBE against r²SCAN+rVV10": {"on_each_member's_sign": {"agree": 19, "disagree": 0}, "on_each_pair's_order": {"agree": 154, "disagree": 2, "too_close_to_tell": 15}, "mean_difference": 0.265, "mean_absolute_difference_as_percent_of_the_mean_size": 9.3, "mean_absolute_difference_in_changes_between_members_as_percent_of_their_mean_size": 13.0}, "PBEsol against r²SCAN+rVV10": {"on_each_member's_sign": {"agree": 16, "disagree": 0}, "on_each_pair's_order": {"agree": 113, "disagree": 1, "too_close_to_tell": 6}, "mean_difference": -0.0425, "mean_absolute_difference_as_percent_of_the_mean_size": 2.8, "mean_absolute_difference_in_changes_between_members_as_percent_of_their_mean_size": 14.3}}}]}